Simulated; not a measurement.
{"formula": "BaCa2MgAu4", "space_group": "R-3m", "property": "Mössbauer parameters", "of": {"nucleus": "197Au"}, "method": {"name": "r²SCAN", "program": "dft", "known_error": "Those of linear gold(I) were 11 to 38% too small, and those of square-planar gold(III) up to 1.9 mm/s off, most of all where the measured one is near zero."}, "notes": ["Spin–orbit coupling is left out, which can move the gradients at and beside Au. In our tests it moved some heavy elements' by next to nothing, and Bi's in Bi₂Se₃ by over half.", "The line was fitted to shifts from −1.47 to +2.45 mm/s, so one outside that range may be further off."], "values": {"sites": {"Au1": {"isomer_shift_mm_per_s": null, "quadrupole_splitting_mm_per_s": 1.67, "Vzz_1e21_V_per_m2": 15.8, "asymmetry": 0, "Vzz_axis": "along c (towards a neighbouring Ca)"}, "Au2": {"isomer_shift_mm_per_s": null, "quadrupole_splitting_mm_per_s": -0.56, "Vzz_1e21_V_per_m2": -5.28, "asymmetry": 0, "Vzz_axis": "along c (towards a neighbouring Mg)"}}}, "structure": {"cell": {"a": 5.013, "c": 28.165}, "sites": [["Ba", "3a", 0, 0, 0], ["Ca", "6c", 0, 0, 0.2334], ["Mg", "3b", 0, 0, 0.5], ["Au", "6c", 0, 0, 0.1283], ["Au", "6c", 0, 0, 0.4023]], "relaxed_in": "r²SCAN", "starting_structure": "a calculated one from the Alexandria database"}, "ground_state": {"method": "r²SCAN", "program": "dft", "energy_above_hull_meV_per_atom": 75, "magnetic_order": "none"}, "notes_on_the_results": {"notes": ["The parameters are for atoms at rest. Velocities are for the γ ray of 77.3 keV. The splitting has the sign of eQVzz, for the ground level's tabulated quadrupole moment Q of +547 mb (Stone, IAEA, INDC(NDS)-0833, 2021). A site's number counts its element's sites in the structure's order.", "At Au1 the isomer shift comes out as +5.81 mm/s.", "At Au2 the isomer shift comes out as +7.18 mm/s.", "By Löwdin's projections in the DFT code, Au1's d orbitals hold 9.74 electrons, and dxy + dx²−y² − (dxz + dyz)/2 − dz² is 0.00, with z along the axis of Vzz; Au2's d orbitals hold 9.74 electrons, and dxy + dx²−y² − (dxz + dyz)/2 − dz² is −0.02, with z along the axis of Vzz. These counts move charge from anions to cations, so they compare only between sites with like neighbours, and to about 0.03 electron. A positive imbalance makes Vzz more positive, but uneven p orbitals, which aren't counted, often outweigh it.", "The isomer shift is against a source in Pt, from the density at the nucleus by a straight line that is fitted to the measured shifts of 12 sites. It misses those by nearly a fifth of their range, so the shift isn't given as a value."]}, "run_times": {"this_property": ["r²SCAN single point with electric field gradients (8 atoms, 2,048 k-points): 1.8 min on 4 vCPUs (Intel Xeon).", "r²SCAN single point with electric field gradients on a coarser k-mesh as a check (8 atoms, 1,323 k-points): 55 s on 4 vCPUs (Intel Xeon).", "r²SCAN single point (8 atoms, 500 k-points): 20 s on 4 vCPUs (AMD EPYC).", "Together these used 12 vCPU-minutes."]}}